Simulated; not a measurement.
{"property": "how strain changes a point defect's energies", "host": "B2 RuAl", "formula": "RuAl", "defect": "Cr on a site of Ru", "symbol": "Cr_Ru", "method": "Plane-wave PAW DFT, in a supercell of 128 sites with 6×6×6 k-points, Methfessel–Paxton smearing of 0.2 eV and the defect's own symmetry, at 0 K and without vibrations, dispersion or spin–orbit coupling. It started on that site and was rattled and relaxed, and no other site was searched. PBEsol relaxed the atoms to 0.005 eV/Å without strain, and to 0.01 at each strain of the series. r²SCAN and RPBE each moved the atoms again, without strain. Each method has its own lattice and elastic constants, and its cutoff's middle is 390 eV in PBEsol, 570 eV in r²SCAN and 390 eV in RPBE. Each relaxed cell was searched for lower electronic states of that symmetry. A strained one starts from the unstrained structure and magnetic order, so another form may come lower under strain. Dipoles come from the stress less the perfect supercell's, averaged over the defect's own symmetry.", "known_error": "On about 4×4×4 k-points the main method (PBEsol, or RPBE in Fe, Co and Ni) missed 63 measured volumes of solutes and vacancies in elemental metals by just over 25% of their mean size on average, with every clear sign right, which narrowly fails a mark that was set beforehand. It was worst in iron and for both vacancies that were checked, whose contractions came out about twice the measured ones. No compound was checked. The series' departures from straight lines depend on the k-mesh, and are unsure.", "definitions": "Strain and stress are positive in tension. The conventional cell's a lies along x and its b in the plane of x and y, and tensors are listed as xx, yy, zz, yz, xz and xy. The elastic dipole is minus the formation energy's slope in the strain, with the atoms' chemical potentials fixed. The relaxation volume is that energy's slope in the pressure, where 1 Å³ is 6.24 meV/GPa. It's the crystal's change of volume at a fixed number of sites. An atom's listed neighbours are only its nearest, and may leave out bonds that are over about a tenth longer. Under biaxial strain the crystal is a film on the named plane with a free face, and under uniaxial stress a bar along the named direction with free sides, both by linear elasticity.", "notes": [], "host_crystal": {"space_group": "Pm-3m", "a_b_c_Å": {"PBEsol": [2.976, 2.976, 2.976], "r²SCAN": [2.983, 2.983, 2.983], "RPBE": [3.021, 3.021, 3.021]}, "volume_per_atom_Å3": {"PBEsol": 13.18, "r²SCAN": 13.27, "RPBE": 13.79}, "bulk_modulus_GPa": {"PBEsol": 219, "r²SCAN": 221, "RPBE": 194}, "elastic_constants_in_PBEsol_GPa": {"C11": 337, "C12": 160, "C44": 136}}, "structure_in_PBEsol": {"point_group_within_0.04_Å": "m-3m", "in_words": "One Cr has 8 Al at 2.63 Å and 6 Ru at 2.92 Å, and lies on a site of Ru, which in the perfect crystal has 8 neighbours at a mean 2.58 Å. The largest moments, in μB, are 2.48 on Cr.", "nearest_atoms_Å": ["Cr 0.00 0.00 0.00", "Al 1.52 1.52 1.52", "Al -1.52 1.52 1.52", "Al 1.52 1.52 -1.52", "Al -1.52 1.52 -1.52", "Al -1.52 -1.52 1.52", "Al 1.52 -1.52 1.52", "Al -1.52 -1.52 -1.52", "Al 1.52 -1.52 -1.52", "Ru 0.00 0.00 2.92", "Ru 2.92 0.00 0.00", "Ru -2.92 0.00 0.00", "Ru 0.00 0.00 -2.92", "Ru 0.00 2.92 0.00", "Ru 0.00 -2.92 0.00"]}, "change_in_the_cell's_moment_μB": {"PBEsol": 2.1, "r²SCAN": 1.2, "RPBE": 2.1}, "guest's_moment_μB": {"PBEsol": 2.5, "r²SCAN": 3.0, "RPBE": 2.7}, "Bader_charges_and_volumes_in_PBEsol": "Cr +0.06 e and 13.3 Å³; the perfect host's Al +1.95 e and 5.3 Å³; the perfect host's Ru -1.95 e and 21.1 Å³", "elastic_dipole_eV": {"PBEsol": [1.4, 1.4, 1.4, 0.0, 0.0, 0.0], "r²SCAN": [2.6, 2.6, 2.6, 0.0, 0.0, 0.0], "RPBE": [1.9, 1.9, 1.9, 0.0, 0.0, 0.0]}, "relaxation_volume_Å3": {"PBEsol": 1.0, "r²SCAN": 1.9, "RPBE": 1.6}, "slopes_of_the_formation_energy": {"meV_per_%_of_biaxial_strain": {"(0 0 1)": {"PBEsol": -14, "r²SCAN": -28, "RPBE": -20}}, "meV_per_%_of_strain_under_uniaxial_stress": {"[1 0 0]": {"PBEsol": -5, "r²SCAN": -10, "RPBE": -7}}}, "agreement_of_the_methods": "Each of the defect's volumes and slopes has 3 methods. Of the 3 that aren't close to zero, they agree on every sign, and their range is a median 49% of the largest size.", "series_in_PBEsol": {"hydrostatic_pressure": {"volume_change_%": [-1.5, 0.0, 1.5], "pressure_GPa": [3.41, 0.0, -3.17], "defect": {"change_in_formation_energy_meV": [19, 0, -22], "mean_distance_from_Cr_to_its_8_nearest_Al_Å": [2.619, 2.634, 2.65]}}, "biaxial_strain_on_(0 0 1)": {"strain_%": [-2.0, -1.0, 0.0, 1.0, 2.0], "stress_GPa": [-7.35, -3.56, 0.0, 3.35, 6.53], "volume_change_per_unit_strain": 1.05, "defect": {"change_in_formation_energy_meV": [5, 9, 0, -19, -46], "mean_distance_from_Cr_to_its_8_nearest_Al_Å": [2.612, 2.623, 2.634, 2.646, 2.658]}}, "uniaxial_stress_along_[1 0 0]": {"strain_%": [-1.0, 0.0, 1.0], "stress_GPa": [-2.4, 0.0, 2.28], "volume_change_per_unit_strain": 0.36, "defect": {"change_in_formation_energy_meV": [3, 0, -7], "mean_distance_from_Cr_to_its_8_nearest_Al_Å": [2.63, 2.634, 2.638]}}}, "run_times": ["PBEsol relaxation, in the DFT code (128 atoms): 55 s on 32 vCPUs (Intel Xeon).", "PBEsol relaxation and search for lower states of the perfect supercell, in the DFT code (128 atoms): 69 s on 32 vCPUs (AMD EPYC).", "PBEsol relaxation and search for lower states, in the DFT code (128 atoms): 206 s on 32 vCPUs (Intel Xeon).", "PBEsol relaxations and searches for lower states under strain of the perfect supercell, in the DFT code, 3 runs (128 atoms): 167 to 805 s each on 32 vCPUs (AMD EPYC).", "PBEsol relaxations and searches for lower states under strain, in the DFT code, 3 runs (128 atoms): 415 to 2,931 s each on 32 vCPUs (AMD EPYC, Intel Xeon).", "r²SCAN relaxation and search for lower states of the perfect supercell, in the DFT code (128 atoms): 201 s on 32 vCPUs (AMD EPYC).", "r²SCAN relaxation and search for lower states, in the DFT code (128 atoms): 412 s on 32 vCPUs (Intel Xeon).", "RPBE relaxation and search for lower states of the perfect supercell, in the DFT code (128 atoms): 80 s on 32 vCPUs (AMD EPYC).", "RPBE relaxation and search for lower states, in the DFT code (128 atoms): 209 s on 32 vCPUs (Intel Xeon)."]}